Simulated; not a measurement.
{"series": "Ions by the loss of X from Hf(OMe2)X4, in the gas", "what_changes": "the ligand X", "about": "These values are gathered from the members' own records, and the series may have further members that aren't given here. A pair of members is compared in the methods that have both. The methods disagree on it if two put it in opposite orders, each by more than any stated margin, and it's otherwise too close to tell if one is within that margin. Signs are counted likewise. A percentage is null where the mean size is within the margin. Agreement between methods doesn't show that they're right.", "quantities": [{"quantity": "the threshold at 0 K of dissociative attachment, with the electron on what is lost, in eV", "methods_and_checks": ["A threshold is the least energy that an electron has to bring for the parts at rest, with no barrier or resonance calculated, and a negative one means that the step gives out energy. Single points in PySCF, in a triple-zeta basis with diffuse functions (quadruple zeta for CCSD(T)), on ωB97X-D3(BJ) structures, with a shared spin–orbit shift and, unless the value is vertical, zero-point energy. A member may never have been made. Each ion has the lowest form that any start reached. Other isomers weren't searched for, and may lie lower. Thresholds of attachment aren't checked against measurements."], "members": [{"member": "e⁻ + HfF4(OMe2) → HfF3(OMe2) + F⁻ (X = F)", "ωB97M-V": 3.71, "PBE0-D3(BJ)": 3.63, "r²SCAN-D4": 3.7, "B2GP-PLYP-D3(BJ)": 3.68}, {"member": "e⁻ + HfCl4(OMe2) → HfCl3(OMe2) + Cl⁻ (X = Cl)", "ωB97M-V": 1.54, "PBE0-D3(BJ)": 1.54, "r²SCAN-D4": 1.54, "B2GP-PLYP-D3(BJ)": 1.67}, {"member": "e⁻ + Hf(OMe)4(OMe2) → Hf(OMe)3(OMe2) + OCH3⁻ (X = OMe, methoxo)", "ωB97M-V": 3.69, "PBE0-D3(BJ)": 3.51, "r²SCAN-D4": 3.51, "B2GP-PLYP-D3(BJ)": 3.72}], "agreement": {"margin": 0.05, "all methods": {"on_each_member's_sign": {"agree": 3, "disagree": 0}, "on_each_pair's_order": {"agree": 2, "disagree": 0, "too_close_to_tell": 1}}, "PBE0-D3(BJ) against ωB97M-V": {"on_each_member's_sign": {"agree": 3, "disagree": 0}, "on_each_pair's_order": {"agree": 2, "disagree": 0, "too_close_to_tell": 1}, "mean_difference": -0.0867, "mean_absolute_difference_as_percent_of_the_mean_size": 2.9, "mean_absolute_difference_in_changes_between_members_as_percent_of_their_mean_size": 8.3}, "r²SCAN-D4 against ωB97M-V": {"on_each_member's_sign": {"agree": 3, "disagree": 0}, "on_each_pair's_order": {"agree": 2, "disagree": 0, "too_close_to_tell": 1}, "mean_difference": -0.0633, "mean_absolute_difference_as_percent_of_the_mean_size": 2.1, "mean_absolute_difference_in_changes_between_members_as_percent_of_their_mean_size": 8.3}, "B2GP-PLYP-D3(BJ) against ωB97M-V": {"on_each_member's_sign": {"agree": 3, "disagree": 0}, "on_each_pair's_order": {"agree": 2, "disagree": 0, "too_close_to_tell": 1}, "mean_difference": 0.0433, "mean_absolute_difference_as_percent_of_the_mean_size": 2.1, "mean_absolute_difference_in_changes_between_members_as_percent_of_their_mean_size": 7.4}}}, {"quantity": "the threshold at 0 K of dissociative ionisation, in eV", "methods_and_checks": ["A threshold is the least energy that an electron has to bring for the parts at rest, with no barrier or resonance calculated, and a negative one means that the step gives out energy. Single points in PySCF, in a triple-zeta basis with diffuse functions (quadruple zeta for CCSD(T)), on ωB97X-D3(BJ) structures, with a shared spin–orbit shift and, unless the value is vertical, zero-point energy. A member may never have been made. Each ion has the lowest form that any start reached. Other isomers weren't searched for, and may lie lower. The check that follows covers only the members that are marked as within it. On 16 measured thresholds of dissociative ionisation (of halomethanes, three hydrides and three carbonyls), ωB97M-V is off by a mean of 0.25 eV (2.1%), which passes the limit of 3% that was set beforehand, as do its trends."], "members": [{"member": "e⁻ + HfF4(OMe2) → HfF3(OMe2)⁺ + F + 2 e⁻ (X = F)", "ωB97M-V": 12.61, "PBE0-D3(BJ)": 12.45, "r²SCAN-D4": 12.62, "B2GP-PLYP-D3(BJ)": 12.58}, {"member": "e⁻ + HfCl4(OMe2) → HfCl3(OMe2)⁺ + Cl + 2 e⁻ (X = Cl)", "ωB97M-V": 10.7, "PBE0-D3(BJ)": 10.63, "r²SCAN-D4": 10.68, "B2GP-PLYP-D3(BJ)": 10.66}, {"member": "e⁻ + Hf(OMe)4(OMe2) → Hf(OMe)3(OMe2)⁺ + OCH3 + 2 e⁻ (X = OMe, methoxo)", "ωB97M-V": 9.17, "PBE0-D3(BJ)": 8.97, "r²SCAN-D4": 9.01, "B2GP-PLYP-D3(BJ)": 9.16}], "agreement": {"margin": 0.05, "all methods": {"on_each_member's_sign": {"agree": 3, "disagree": 0}, "on_each_pair's_order": {"agree": 3, "disagree": 0}}, "PBE0-D3(BJ) against ωB97M-V": {"on_each_member's_sign": {"agree": 3, "disagree": 0}, "on_each_pair's_order": {"agree": 3, "disagree": 0}, "mean_difference": -0.143, "mean_absolute_difference_as_percent_of_the_mean_size": 1.3, "mean_absolute_difference_in_changes_between_members_as_percent_of_their_mean_size": 3.8}, "r²SCAN-D4 against ωB97M-V": {"on_each_member's_sign": {"agree": 3, "disagree": 0}, "on_each_pair's_order": {"agree": 3, "disagree": 0}, "mean_difference": -0.0567, "mean_absolute_difference_as_percent_of_the_mean_size": 0.6, "mean_absolute_difference_in_changes_between_members_as_percent_of_their_mean_size": 4.9}, "B2GP-PLYP-D3(BJ) against ωB97M-V": {"on_each_member's_sign": {"agree": 3, "disagree": 0}, "on_each_pair's_order": {"agree": 3, "disagree": 0}, "mean_difference": -0.0267, "mean_absolute_difference_as_percent_of_the_mean_size": 0.2, "mean_absolute_difference_in_changes_between_members_as_percent_of_their_mean_size": 0.9}}}, {"quantity": "the threshold at 0 K of dissociative attachment, with the electron on what remains, in eV", "methods_and_checks": ["A threshold is the least energy that an electron has to bring for the parts at rest, with no barrier or resonance calculated, and a negative one means that the step gives out energy. Single points in PySCF, in a triple-zeta basis with diffuse functions (quadruple zeta for CCSD(T)), on ωB97X-D3(BJ) structures, with a shared spin–orbit shift and, unless the value is vertical, zero-point energy. A member may never have been made. Each ion has the lowest form that any start reached. Other isomers weren't searched for, and may lie lower. Thresholds of attachment aren't checked against measurements."], "members": [{"member": "e⁻ + HfF4(OMe2) → HfF3(OMe2)⁻ + F (X = F)", "ωB97M-V": 6.44, "PBE0-D3(BJ)": 6.33, "r²SCAN-D4": 6.53, "B2GP-PLYP-D3(BJ)": 6.43}, {"member": "e⁻ + HfCl4(OMe2) → HfCl3(OMe2)⁻ + Cl (X = Cl)", "note": "In ωB97M-V the form found of HfCl3(OMe2)⁻ lies 0.80 eV above HfCl3(OMe)⁻ and CH3, which were calculated separately, so it's at best metastable, and a loose complex of those would be lower.", "ωB97M-V": 4.33, "PBE0-D3(BJ)": 4.4, "r²SCAN-D4": 4.5, "B2GP-PLYP-D3(BJ)": 4.38}, {"member": "e⁻ + Hf(OMe)4(OMe2) → Hf(OMe)3(OMe2)⁻ (as loosely held pieces) + OCH3 (X = OMe, methoxo)", "note": "Hf(OMe)3(OMe2)⁻ has 1 stretched or broken Hf–O bond (4.86 Å). Without the long bond, its pieces are C3H9HfO3 (Hirshfeld charge -0.93) and C2H6O (Hirshfeld charge -0.07). So this value isn't comparable with an intact ion's. In ωB97M-V the form found of Hf(OMe)3(OMe2)⁻ lies 0.25 eV above Hf(OMe)4⁻ and CH3, which were calculated separately, so it's at best metastable, and a loose complex of those would be lower.", "ωB97M-V": 5.01, "PBE0-D3(BJ)": 4.76, "r²SCAN-D4": 4.87, "B2GP-PLYP-D3(BJ)": 5.11}], "agreement": {"margin": 0.05, "all methods": {"on_each_member's_sign": {"agree": 3, "disagree": 0}, "on_each_pair's_order": {"agree": 3, "disagree": 0}}, "PBE0-D3(BJ) against ωB97M-V": {"on_each_member's_sign": {"agree": 3, "disagree": 0}, "on_each_pair's_order": {"agree": 3, "disagree": 0}, "mean_difference": -0.0967, "mean_absolute_difference_as_percent_of_the_mean_size": 2.7, "mean_absolute_difference_in_changes_between_members_as_percent_of_their_mean_size": 15.2}, "r²SCAN-D4 against ωB97M-V": {"on_each_member's_sign": {"agree": 3, "disagree": 0}, "on_each_pair's_order": {"agree": 3, "disagree": 0}, "mean_difference": 0.04, "mean_absolute_difference_as_percent_of_the_mean_size": 2.5, "mean_absolute_difference_in_changes_between_members_as_percent_of_their_mean_size": 14.7}, "B2GP-PLYP-D3(BJ) against ωB97M-V": {"on_each_member's_sign": {"agree": 3, "disagree": 0}, "on_each_pair's_order": {"agree": 3, "disagree": 0}, "mean_difference": 0.0467, "mean_absolute_difference_as_percent_of_the_mean_size": 1.0, "mean_absolute_difference_in_changes_between_members_as_percent_of_their_mean_size": 5.2}}}]}